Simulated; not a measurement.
{"formula": "Ag2ZnCoF6", "space_group": "P2_1/c", "property": "altermagnetism and spin splitting", "method": {"name": "r²SCAN+U (U = 2.3 eV on Co)", "program": "dft", "known_error": "Its classing of a given order agreed with a second analysis for all 137 antiferromagnets in our tests, so it is as sure as the calculated order and structure."}, "notes": ["The remaining notes are on the crystal's structure and ground state.", "In our tests on five chlorides and bromides, the gap in r²SCAN with a U was up to 1.5 eV too narrow. We have tested no fluoride, whose gap may be several eV too narrow.", "r²SCAN+U can choose the wrong magnetic order, or give one to a crystal that really has none."], "caution": "Some of these results are doubtful; see the notes after them.", "values": {"is_altermagnet": false, "largest_spin_moment_within_a_sphere_μB": 2.65, "best_other_order_less_best_altermagnet_meV_per_magnetic_atom": -0.2}, "structure": {"cell": {"a": 5.626, "b": 5.623, "c": 9.706, "beta": 125.62}, "sites": [["Ag", "4e", 0.2583, 0.0326, 0.7501], ["Zn", "2a", 0, 0, 0], ["Co", "2d", 0.5, 0, 0.5], ["F", "4e", 0.1641, 0.0183, 0.2489], ["F", "4e", 0.2608, 0.7172, 0.0458], ["F", "4e", 0.3241, 0.217, 0.0427]], "relaxed_in": "r²SCAN+U (U = 2.3 eV on Co)", "starting_structure": "a calculated one from the Alexandria database"}, "ground_state": {"method": "r²SCAN+U", "program": "dft", "energy_above_hull_meV_per_atom": 0, "magnetic_order": "antiferromagnetic"}, "notes_on_the_results": {"notes": ["In the calculated order, spins are opposed in 2/3 of the Co–Co pairs at 5.61 Å and in none at 7.89 Å. The real crystal's pattern can be another.", "It isn't an altermagnet, since a translation takes one spin's atoms to the other's, which makes the two spins' bands the same at every k-point. Of the orders that were searched, the best altermagnet lies within 0.5 meV per Co of it, which is too close to rank. That compares the best order of each sort on the structure and k-points of the search's rougher runs, and so leaves out what each gains by relaxing. The two oppose about the same shares of the near pairs of spins, so a list of orders by those shares may show them as one."]}}